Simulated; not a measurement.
{"formula": "Mo6Mn6P7", "space_group": "P-6", "property": "Bader charges", "method": {"name": "r²SCAN, with Bader's analysis of the density", "program": "our DFT code", "known_error": "In our tests on over 100 crystals, our DFT code's and VASP's mean charges of an element differed by 0.01 e in the median, and by about 0.3 e at most, in perchlorates, where our DFT code's match a calculation with all the electrons."}, "notes": ["Sites are numbered by element in the order of the structure's list, and are given only where an element's atoms differ by 0.05 e or more.", "A Bader charge is not an oxidation state: in a salt it's usually smaller, and in an alloy it also counts how the atoms share the space.", "Our own script averages the atoms' charges, and gives any maximum of the density on a bond between two like atoms of a non-metal or metalloid to those atoms.", "Electrons between the atoms, as in an electride, count as an atom's unless the density has a maximum there.", "The remaining notes are on the crystal's structure and ground state.", "r²SCAN can give a metal moments that are too large, or that the real one lacks, and can choose the wrong order."], "caution": "The crystal's structure or ground state is in some doubt; see the notes after the results.", "structure": {"cell": {"a": 9.462, "c": 3.364}, "sites": [["Mo", "3j", 0.1347, 0.498, 0], ["Mo", "3k", 0.5026, 0.364, 0.5], ["Mn", "3j", 0.0171, 0.7646, 0], ["Mn", "3k", 0.2198, 0.0157, 0.5], ["P", "1a", 0, 0, 0], ["P", "3j", 0.4446, 0.1532, 0], ["P", "3k", 0.1553, 0.7031, 0.5]], "relaxed_in": "r²SCAN", "starting_structure": "a calculated one from the Materials Project"}, "values": {"mean_charges_e": {"Mo": 0.68, "Mn": 0.68, "P": -1.16}, "charges_of_unlike_sites_e": {"Mn1": 0.57, "Mn2": 0.79, "P1": -1.27, "P2": -1.15, "P3": -1.14}, "mean_basin_volumes_Å3": {"Mo": 14.0, "Mn": 10.8, "P": 16.0}}, "ground_state": {"method": "r²SCAN", "program": "our DFT code", "energy_above_hull_meV_per_atom": 0, "magnetic_order": "antiferromagnetic"}, "notes_on_the_results": {"notes": ["The remaining notes are on the crystal's structure and ground state.", "In its magnetic order, a distortion shifts atoms by up to 0.02 Å, which is averaged out in the structure that is given."]}, "run_times": {"this_property": ["Our DFT code, r²SCAN single point with Bader charges (38 atoms, 176 k-points, spin-polarised): 8.1 min on 16 vCPUs (AMD EPYC)."]}}